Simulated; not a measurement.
{"formula": "HgBeSe2", "space_group": "P-4m2", "property": "refractive index and optical absorption", "method": {"name": "r²SCAN by independent particles, moved to HSE06's gap, without excitons, local fields, phonons or spin–orbit coupling", "program": "dft", "known_error": "In our tests on 54 crystals with direct gaps over 1.2 eV, it missed the refractive index measured below the gap by 3% on average, while Abbe numbers were about a quarter too high, and absorption near the edge was often only half the measured."}, "notes": ["If p, d or f levels of Hg form a band edge, spin–orbit coupling mixes them, which can shrink the spread between polarisations.", "The onsets share the error of HSE06's gap. In our tests on 150 semiconductors to which it gave 1 to 4 eV, HSE06 missed the measured gap by 0.3 eV on average, and was up to about 1 eV too narrow in ionic ones."], "caution": "Some of these results are doubtful; see the notes after them.", "values": {"refractive_index_at_long_wavelengths": 2.76, "electronic_permittivity": 7.6, "refractive_index_at_589_nm": 3.06, "refractive_index_at_589_nm_by_polarisation": {"across c": 3.0, "along c": 3.19}, "birefringence_at_long_wavelengths": 0.122, "birefringence_at_589_nm": 0.193, "abbe_number": null, "onset_of_direct_absorption_at_1_per_μm_eV": 1.48, "onset_above_band_gap_eV": 0.04, "onset_of_direct_absorption_at_10_per_μm_eV": 2.6, "direct_absorption_at_589_nm_per_μm": 3.9, "efficiency_of_an_ideal_solar_cell_0.5_μm_thick_by_direct_absorption_percent": 30.2}, "structure": {"cell": {"a": 3.915, "c": 5.918}, "sites": [["Hg", "1a", 0, 0, 0], ["Be", "1c", 0.5, 0.5, 0.5], ["Se", "2g", 0, 0.5, 0.3015]], "relaxed_in": "r²SCAN", "starting_structure": "a calculated one from the Open Quantum Materials Database"}, "ground_state": {"method": "r²SCAN", "program": "dft", "energy_above_hull_meV_per_atom": 78, "magnetic_order": "none"}, "notes_on_the_results": {"notes": ["Every transition is moved up by 0.47 eV, which makes the least direct gap 1.44 eV, as in HSE06. That is also its band gap.", "The transition across r²SCAN's least direct gap, at Γ, is allowed: its Kane energy 2|p|²/m is 6.21 eV, as a mean over polarisations (9.3 across c and 0.00 along c). That is summed over the 2 transitions within about 0.03 eV of the lowest.", "Some polarisation reaches 1 per μm at 1.46 eV, and at 2.20 eV all of them do, a spread of 0.74 eV. By axis, it is first reached at 1.46 eV across c and 2.20 eV along c.", "Up to 8 eV, the mean ε₂, smoothed, has peaks of 9.4 at 3.6 eV, 8.4 at 4.5 eV, 10 at 6.8 eV and 9.7 at 7.4 eV.", "Light of 589 nm lies above the direct gap, so the index there is the real part of a complex one, which we haven't tested and which can change fast with the wavelength. The mean index rises by 0.2199 from 656 to 486 nm, for an Abbe number of 9.4, which doesn't count, since the crystal absorbs at or near those wavelengths.", "Sunlight (AM1.5G) offers 31.3 mA/cm² above the band gap of 1.44 eV, of which a film 500 nm thick on a mirror, with no reflection at its front, absorbs 28.8. With only the radiative loss of a perfect absorber with that gap, a film's efficiency would be 30.2%.", "Spin–orbit coupling, which is left out, narrows the least direct gap by 0.12 eV, and may move the onsets by as much.", "The remaining notes are on the crystal's structure and ground state.", "Without spin–orbit coupling, a narrow gap in r²SCAN of a compound of Sb, Te, Hg or Tl can be too wide as well as too narrow."]}, "run_times": {"this_property": ["HSE06 single point with band energies (4 atoms, 245 k-points, bands at 2 k-points): 18 s on 16 vCPUs (AMD EPYC).", "r²SCAN single point with independent-particle optics, 2 runs (4 atoms, 384 k-points): 9 s (1 k-point for the optics, 7 empty bands) and 1.7 min (18 empty bands) on 4 vCPUs (AMD EPYC).", "Together these used 12 vCPU-minutes."]}}